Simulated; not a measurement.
{"property": "adsorption energy", "adsorbate": "N", "adsorbate_name": "nitrogen atom", "adsorbate_formula": "N", "surface": "α-cristobalite SiO₂(101) with 4.9 single silanols per nm²", "series": ["Adsorption of single atoms on α-cristobalite SiO₂(101) with 4.9 single silanols per nm², changing the element", "Adsorption of NHx on α-cristobalite SiO₂(101) with 4.9 single silanols per nm², changing the number of H", "Adsorption of N on hydroxylated crystalline oxides, changing the oxide", "Adsorption of N on hydroxylated SiO₂, changing its form and face", "Adsorption of N on the metals, nitrides and oxides that meet in selective deposition, changing the surface", "Adsorption of N on α-cristobalite SiO₂(101), changing how the surface is ended"], "definition": "The energy of the slab with one adsorbate, less those of the relaxed clean slab and the free adsorbate, so that a negative one means binding. It has no zero-point, thermal or spin–orbit term.", "method": "Plane-wave PAW DFT, with a dipole correction and Gaussian smearing of 0.01 eV, extrapolated to none. r²SCAN+rVV10 relaxed the slabs at a cutoff of 570 eV with the Γ point. rev-vdW-DF2, RPBE-D3, HSE06-D3 and ωB97M-V are self-consistent single points on those structures, at 510 eV (570 for ωB97M-V). D3 is the dftd3 library's, with zero damping for RPBE and Becke–Johnson damping for HSE06. The free adsorbate is in a box, at Γ. The DFT code's cutoffs are the middle of a smooth edge, and its single points have its search for lower electronic states. Its runs with the adsorbate are spin-polarised, with the total moment held.", "slab": "The slab was cut from the bulk crystal, with two sheets of tetrahedra. Its lowest layers are held at the bulk's places, and their cut bonds are capped with H. Its top was annealed with the learned potential PET-MAD-S 1.6, and r²SCAN+rVV10 then chose among several forms. Its cell has 64 O, 32 Si and 16 H, and one adsorbate on one side, which is 0.61 per nm².", "search": "The learned potential PET-MAD with D3 proposed poses from 64 starts and 8 further moves, and a second search proposed other sites for a product. DFT took a few steps in 21 trials, starting with 1 or 3 unpaired electrons, and went on to relax 5. The search didn't look for reactions with the surface or for sites beneath it, which may lie lower. Starts were put in contact, so a barrier may lie between the gas and a structure here.", "known_errors": "Against 14 measured energies of small molecules on hydroxylated silica, r²SCAN+rVV10 failed our check. It missed them by 0.51 eV on average (95% of their mean), mostly binding too strongly, and changes between like cases by 0.30 eV (326%). The other methods' errors in the energies were 83% in rev-vdW-DF2, 78% in RPBE-D3, 101% in HSE06-D3 and 93% in ωB97M-V. All but one of those cases set a powder against the best site of a small patch of glass, which has deep hollows and strained Si. They leave out additions across a Si–O bond, by a rule made after the first results. On quartz, the one crystal, r²SCAN+rVV10's error was 5%. None of those adsorbates was a radical or a reactive fragment. In 76 adsorptions of molecules on silicon and, less often, its oxide and nitride, mostly weak ones, the mean differences from our values corrected to CCSD(T) were 8% (0.05 eV) for r²SCAN+rVV10, 10% for rev-vdW-DF2, 12% for ωB97M-V, 15% for RPBE-D3 and 17% for HSE06-D3. In 70 random cases, two searches that were at least as thorough as this one differed by over 0.05 eV in five (by up to 1.2 eV, or about 50%), and in a sixth only one of them found a minimum with the molecule whole. So a lower structure is missed in a few per cent or more. In 25 cases, 1.3 to 2 times the area moved the energy by 0.02 eV on average (1%), and 0.19 at most. In 27 cases on nine crystalline faces, a slab half as thick again moved it by 0.01 eV on average (1%) and 0.08 at most, but on rutile TiO₂(110) the thickness moved it by up to 0.3 eV (12%).", "adsorption_energy_eV": {"r²SCAN+rVV10": -0.27, "rev-vdW-DF2": -0.64, "RPBE-D3": -0.49, "HSE06-D3": -0.33, "ωB97M-V": -0.18}, "the_same_from_half_of_N2_eV": {"r²SCAN+rVV10": 4.52, "rev-vdW-DF2": 4.51, "RPBE-D3": 4.57, "HSE06-D3": 4.58, "ωB97M-V": 4.83}, "lower_product_from_another_start": {"about": "So in r²SCAN+rVV10 the whole adsorbate is at best metastable. The barrier to this wasn't calculated and may be high, and other products may lie lower.", "binding": "It has become NH (with H from the slab, bonded to the surface's O). Within the slab 1 O–H bond opened.", "energy_from_the_same_zero_eV": {"r²SCAN+rVV10": -1.73, "rev-vdW-DF2": -2.06, "RPBE-D3": -1.89, "HSE06-D3": -1.8, "ωB97M-V": -1.62}}, "in_r²SCAN+rVV10": {"geometry": {"about": "A bond here is a distance within 0.4 Å of the sum of two covalent radii, or 0.3 Å with H.", "binding": "It is bonded to 1 O and 1 Si of the surface. Within the slab 1 Si–O bond opened.", "bonds_to_the_surface": {"adsorbate N to surface Si (which had bonds to 4 O)": {"ang": [1.76], "bond_index_ICOBI": [0.78]}, "adsorbate N to surface O (which had bonds to 2 Si)": {"ang": [1.39], "bond_index_ICOBI": [1.19]}}, "height_of_its_lowest_N_over_the_outermost_O_ang": -0.66, "largest_move_in_the_slab_but_for_H_ang": {"O": 0.89}, "shortest_distance_to_its_periodic_images_ang": 12.86}, "parts_of_the_energy_eV": {"straining_the_slab": 4.06, "joining_the_two_in_those_shapes": -4.33}, "rVV10's_term_within_the_whole_eV": -0.11, "bader_charges_e": {"net_on_the_adsorbate's_atoms": -0.63, "at_its_closest_bonds_before_and_after": {"surface Si (which had bonds to 4 O)": [3.35, 3.29], "surface O (which had bonds to 2 Si)": [-1.68, -1.01]}}, "shift_of_the_vacuum_level_on_adsorption_eV": 0.1, "moments_muB": {"free_adsorbate": 3.0, "clean_slab": 0.0, "slab_with_the_adsorbate": 1.0, "of_which_on_the_adsorbate_by_hirshfeld": 0.7}, "vibrations": {"about": "Harmonic and unscaled. The slab is fixed but for atoms bonded to the adsorbate (unless 6.5 or more times as heavy as their partner), so some modes are partly the slab's. The zero-point change is with all of it fixed. The adsorbed list has only modes with over 12% of their kinetic energy on the adsorbate. Modes against the surface are rough, and those under 100 cm⁻¹ aren't listed.", "adsorbed_per_cm": [1133], "change_of_zero_point_energy_on_adsorption_eV": 0.1}, "other_relaxed_structures": [{"binding": "It is bonded to 1 O and 2 Si of the surface. Within the slab 1 Si–O bond opened.", "closest_bonds": ["adsorbate N to surface Si (which had bonds to 4 O), 1.75 Å", "adsorbate N to surface O (which had bonds to 2 Si), 1.37 Å"], "energy_from_the_same_zero_eV": -0.26}, {"binding": "No atom of it is within bonding distance of the surface, and it has no ordinary hydrogen bond.", "moment_muB": 3.0, "energy_from_the_same_zero_eV": -0.09}], "structure": {"about": "In Å, from the slab's nearest atom, with z along the outward normal.", "cell_ang": [[12.857, 0.0, 0.0], [-2.052, 12.692, 0.0], [0.0, 0.0, 25.0]], "adsorbate": ["N -0.03 -1.25 0.60"], "nearest_atoms_of_the_slab": ["O 0.00 0.00 0.00", "Si -1.53 -2.00 0.05", "Si 1.22 0.43 -1.01", "O -1.13 -2.87 -1.27", "O -2.16 -2.95 1.21", "O -2.65 -0.92 -0.39", "O 2.61 -0.28 -0.64", "O 1.12 -3.90 -0.46", "H -1.87 -3.88 1.25", "O 0.72 0.01 -2.50", "Si -0.01 -3.98 -1.61", "O 1.39 2.01 -0.85"]}}, "orbital_levels_from_the_vacuum_eV": {"about": "A thin slab's edges differ from a thick crystal's, and may be those of either face. An empty level within 1.2 eV of the vacuum is left out.", "r²SCAN+rVV10": {"clean_slab_over_the_whole_zone": {"highest_filled": -8.31, "lowest_empty": -1.59}, "free_adsorbate": {"highest_filled": -8.85, "lowest_empty": -3.11}, "with_the_adsorbate_on_the_mesh": {"highest_filled": -6.25, "lowest_empty": -3.96, "shares_of_those_on_the_adsorbate": [0.54, 0.68]}}, "HSE06": {"clean_slab_over_the_whole_zone": {"highest_filled": -9.17, "lowest_empty": -1.4}, "free_adsorbate": {"highest_filled": -9.79, "lowest_empty": -2.74}, "with_the_adsorbate_on_the_mesh": {"highest_filled": -7.15, "lowest_empty": -3.5, "shares_of_those_on_the_adsorbate": [0.55, 0.68]}}}, "runs_below": "They are those on the slab with its adsorbate, and any that ran out of memory. The references' had like inputs, and are left out with their warnings. The first steps were stopped after six on purpose, which the DFT code can call a failure.", "run_times": ["search for poses with the learned potential PET-MAD-S 1.6.0 and D3 (113 atoms): 1,011 s on 16 vCPUs (AMD EPYC).", "r²SCAN+rVV10 first steps from several poses in the DFT code, 5 runs (113 atoms): 477 to 859 s each on 8 vCPUs (AMD EPYC, Intel Xeon).", "r²SCAN+rVV10 relaxation, 5 runs (113 atoms): 81 to 273 s each on 8 vCPUs (AMD EPYC).", "relaxations with a learned potential, and not DFT (113 atoms): 8 s on one shared H100.", "r²SCAN+rVV10 forces at displaced structures, for vibrations, in the DFT code (113 atoms): 991 s on 8 vCPUs (AMD EPYC).", "r²SCAN+rVV10 single point, 4 runs (113 atoms): 154 to 276 s each on 8 vCPUs (AMD EPYC, Intel Xeon).", "rev-vdW-DF2 and RPBE single points, 2 runs (113 atoms): 155 to 173 s each on 8 vCPUs (AMD EPYC).", "HSE06 single point (113 atoms): 19 s on one H100.", "ωB97M-V single point, 2 runs (113 atoms): 42 to 46 s each on one H200.", "HSE06 single point (113 atoms): 17 s on one H200."]}